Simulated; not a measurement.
{"formula": "Pt2InSn", "space_group": "Pmmn", "property": "plasma frequency and Fermi velocity", "method": {"name": "r²SCAN", "program": "The DFT code and BoltzTraP2 26.3.1", "known_error": "In our tests on 28 metals, its plasma frequencies missed the measured ones by 13% in the median and were mostly too high, most of all in the magnets Fe and FeSn, at 1.7 and 2.6 times the measured."}, "notes": ["BoltzTraP2 interpolated the bands from 6988 irreducible k-points. The sums over the Fermi surface are at 300 K, without spin–orbit coupling. The plasma frequency is Drude's, unscreened. All electrons are taken to have one mean free path λ, which isn't calculated. Correlations that make electrons heavier are left out."], "values": {"plasma_frequency_eV": 7.01, "rms_fermi_velocity_1e5_m_per_s": 10.6, "resistivity_times_mean_free_path_1e-16_ohm_m2": 10.9, "lowest_plasma_frequency_eV": 5.54, "highest_plasma_frequency_eV": 7.84, "resistivity_times_mean_free_path_along_best_axis_1e-16_ohm_m2": 8.58, "resistivity_times_mean_free_path_along_worst_axis_1e-16_ohm_m2": 16.7}, "structure": {"origin_choice": 2, "cell": {"a": 4.109, "b": 5.518, "c": 7.162}, "sites": [["Pt", "4e", 0.25, 0.5015, 0.2427], ["In", "2a", 0.25, 0.25, 0.5781], ["Sn", "2b", 0.25, 0.75, 0.9132]], "relaxed_in": "r²SCAN", "starting_structure": "a calculated one from the Alexandria database"}, "ground_state": {"method": "r²SCAN", "program": "dft", "energy_above_hull_meV_per_atom": 0, "magnetic_order": "none"}, "notes_on_the_results": {"notes": ["The plasma frequency is 7.84 eV along a, 7.43 along c and 5.54 along b, with a root mean square of 7.01. On their own k-mesh, these sums have 0.34 states per eV and atom at the Fermi level.", "The resistivity times λ is 8.58 × 10⁻¹⁶ Ω m² along a, 10.2 along c and 16.7 along b, with a harmonic mean of 10.9.", "The remaining notes are on the crystal's structure and ground state.", "The crystal's relaxation began in space group P2_1/m with 8 atoms in the primitive cell, and ended within 0.03 Å of the higher symmetry of space group Pmmn."]}, "run_times": {"this_property": ["r²SCAN single point with band energies, 14 runs (8 atoms, 280 k-points): from 12 s (bands at 136 k-points) to 32 s (bands at 1,398 k-points) on 16 vCPUs (AMD EPYC), summing to 5.2 min.", "BoltzTraP2, band interpolation and Boltzmann transport, 4 runs (8 atoms): from 10 s (6 bands, 136 irreducible k-points) to 42 s (6 bands, 2,550 irreducible k-points) on 4 vCPUs (AMD EPYC), summing to 79 s.", "BoltzTraP2, band interpolation and Boltzmann transport (8 atoms, 6 bands, 6,988 irreducible k-points): 1.8 min on 32 vCPUs (AMD EPYC).", "Together these used 2.4 vCPU-hours."]}}